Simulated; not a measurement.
{"formula": "Ca3Ag2Au9", "space_group": "Immm", "property": "optical response and colour of a metal", "method": {"name": "r²SCAN", "program": "dft", "known_error": "In our tests on 21 metals, its reflectance near 633 nm missed the measured one by 4 percentage points in the median, but by 19 to 28 in copper, TiN and AuAl₂, and in an earlier test by 38 in VN."}, "notes": ["The spectrum is that of independent particles, without local fields or spin–orbit coupling. The free electrons' damping isn't calculated, but taken as 0.1 eV. The transitions between bands are smeared by 0.1 eV, and their lifetimes, which would smooth peaks and dips, are left out.", "A reflectance is a flat surface's at normal incidence, and the colour is that of its mirror reflection in daylight. They and ε are means over polarisations. The film is free-standing and has that mean ε, and the sunlight is AM1.5G. The sphere is far smaller than the wavelength, and a value for a range is a mean over photon energy.", "r²SCAN puts the filled d bands of Au too high, so any transitions from them begin too low, in a true metal by some tenths of an eV.", "The lowest plasmon is taken as the first energy at which ε₁ rises through zero with an ε₂ under 2, or under 5 if that zero is sharp. The strongest peak of energy loss can lie far higher."], "values": {"unscreened_plasma_energy_of_free_electrons_eV": 4.3, "least_unscreened_plasma_energy_over_polarisations_eV": 3.69, "polarisation_of_plasmon_and_onset": "along a", "lowest_plasmon_eV": 7.8, "interband_onset_eV": null, "reflectance_percent": {"450 nm": 47, "550 nm": 59, "633 nm": 67, "650 nm": 69}, "permittivity_at_633_nm": {"ε1": -9.6, "ε2": 10}, "interband_ε2": {"0.5 eV": 80, "0.75 eV": 70, "1 eV": 38, "1.25 eV": 26, "1.5 eV": 21, "2 eV": 9.9, "3 eV": 6.9, "5 eV": 4.6}, "plasmonic_quality_−ε1/ε2_at_633_nm": 0.92, "colour_CIELAB": {"L*": 82, "a*": 2, "b*": 12, "C*": 12}, "sunlight_absorbed_by_an_opaque_piece_percent": 33, "daylight_through_a_10_nm_film_percent": 40, "width_of_hyperbolic_range_eV": 0.0, "absorption_of_a_small_sphere_in_water_um2_per_um3": {"400 to 700 nm": 30, "700 to 1350 nm": 4.1}, "mean_interband_ε2_from_800_to_2500_nm": 46}, "structure": {"cell": {"a": 4.523, "b": 9.964, "c": 13.141}, "sites": [["Ca", "2a", 0, 0, 0], ["Ca", "4i", 0, 0, 0.2943], ["Ag", "4h", 0, 0.1783, 0.5], ["Au", "2d", 0.5, 0, 0.5], ["Au", "8l", 0, 0.2807, 0.1279], ["Au", "8l", 0, 0.3663, 0.337]], "relaxed_in": "r²SCAN", "starting_structure": "a calculated one from the Alexandria database"}, "ground_state": {"method": "r²SCAN", "program": "dft", "energy_above_hull_meV_per_atom": 34, "magnetic_order": "none"}, "notes_on_the_results": {"notes": ["The free electrons' plasma energy is 4.30 eV (5.1 along a, 3.7 along b and 3.9 along c). The plasmon is given for light polarised along a, where the crystal conducts best. With the transitions between bands, the lowest plasmon lies at 7.80 eV, where that polarisation's ε₁ rises through zero and ε₂, with the free electrons' part, is 1.8. By axis, the lowest plasmons are: 7.80 eV along a, 7.72 eV (a zero at 0.39 eV is too damped) along b and none under 8 eV (a zero at 7.33 eV is too damped) along c.", "For light polarised along a, the ε₂ of the transitions between bands is already over 1 at 0.3 eV, the lowest energy that is looked at, so no onset is given. A clear window, in which it stays under 1 just above the plasmon, is looked for only where the plasmon lies under 5 eV.", "At 633 nm, by axis, ε is −8.7 + 9.4i along a, −12 + 8.3i along b and −8.2 + 13i along c. Depending on the polarisation, it reflects 66% along a, 74% along b and 62% along c, a contrast of 12 points.", "The absorption of a small sphere of it in water has no strong, clear peak between 0.5 and 5 eV, but rises to 94 μm² per μm³ by 5 eV. The sphere's plasmon needs ε₁ near −3.5 and a small ε₂.", "From 7.33 eV to 7.79 eV, ε₁ is negative for one polarisation and positive for another, and that is the widest of several such stretches. But to count as hyperbolic it has to be larger in size than ε₂ in both, and no such range is 0.05 eV wide. Within that stretch it comes nearest at 7.58 eV, where ε is −0.17 + 2.0i along a, −0.22 + 1.9i along b and 0.25 + 2.3i along c."]}, "run_times": {"this_property": ["r²SCAN single point with independent-particle optics (14 atoms, 288 k-points, 144-point k-mesh for the optics, 222 bands, k·p interpolation between the k-points): 55 s on 16 vCPUs (AMD EPYC)."]}}